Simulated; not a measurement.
{"formula": "Zn2GeSe4", "space_group": "I-4", "property": "infrared spectrum", "method": {"name": "r²SCAN, from the harmonic vibrations at Γ and the Born charges", "program": "dft", "known_error": "In our tests of r²SCAN on 200 measured infrared and Raman lines of 41 crystals, half of the frequencies were within 1.6% and nine in ten within 7%, soft ones worst, but no intensity was compared with a measurement."}, "notes": ["By symmetry, the optical modes are 3A, seen in Raman spectra alone; and 5B + 5E, seen in both Raman and infrared spectra.", "Only a few kinds of bond are examined in naming a mode's motion, so it may also stretch others.", "The lines are at their harmonic, transverse frequencies. Stability away from Γ wasn't calculated. Intensities are areas, averaged over directions and for a mole of the formula as it's written. A relative one has the largest as 100, and is null where symmetry forbids the line. Brackets give the direction of the field that is absorbed. Only the main shares of the kinetic energy are given.", "The remaining notes are on the crystal's structure and ground state.", "The gap in r²SCAN is typically 20 to 30% too narrow, by our tests."], "caution": "Some of these results are doubtful; see the notes after them.", "values": {"infrared_active_lines": 10, "strongest_line_cm-1": 259, "its_intensity_km_per_mol": 347, "total_intensity_km_per_mol": 1205, "highest_polar_longitudinal_frequency_cm-1": 299, "lines": [{"frequency_cm-1": 77, "symmetry": "E (⊥ c)", "relative_intensity": 2, "raman_active": true, "kinetic_energy": "Se 52%, Zn 44%"}, {"frequency_cm-1": 93, "symmetry": "B (∥ c)", "relative_intensity": 1, "raman_active": true, "kinetic_energy": "Zn 45%, Se 36%, Ge 19%"}, {"frequency_cm-1": 111, "symmetry": "E (⊥ c)", "relative_intensity": 0, "raman_active": true, "kinetic_energy": "Se 58%, Ge 21%, Zn 20%"}, {"frequency_cm-1": 113, "symmetry": "B (∥ c)", "relative_intensity": 15, "raman_active": true, "kinetic_energy": "Se 48%, Zn 48%"}, {"frequency_cm-1": 140, "symmetry": "A", "relative_intensity": null, "raman_active": true, "kinetic_energy": "Se 100%"}, {"frequency_cm-1": 182, "symmetry": "E (⊥ c)", "relative_intensity": 96, "raman_active": true, "kinetic_energy": "Zn 60%, Se 39%", "motion": "stretches Zn–Se"}, {"frequency_cm-1": 184, "symmetry": "A", "relative_intensity": null, "raman_active": true, "kinetic_energy": "Se 100%"}, {"frequency_cm-1": 199, "symmetry": "B (∥ c)", "relative_intensity": 25, "raman_active": true, "kinetic_energy": "Se 63%, Zn 37%", "motion": "stretches Zn–Se"}, {"frequency_cm-1": 205, "symmetry": "A", "relative_intensity": null, "raman_active": true, "kinetic_energy": "Se 100%"}, {"frequency_cm-1": 211, "symmetry": "E (⊥ c)", "relative_intensity": 42, "raman_active": true, "kinetic_energy": "Se 51%, Zn 49%", "motion": "stretches Zn–Se"}, {"frequency_cm-1": 214, "symmetry": "B (∥ c)", "relative_intensity": 18, "raman_active": true, "kinetic_energy": "Se 60%, Zn 40%", "motion": "stretches Zn–Se"}, {"frequency_cm-1": 259, "symmetry": "E (⊥ c)", "relative_intensity": 100, "raman_active": true, "kinetic_energy": "Ge 60%, Se 38%", "motion": "stretches Ge–Se"}, {"frequency_cm-1": 285, "symmetry": "B (∥ c)", "relative_intensity": 47, "raman_active": true, "kinetic_energy": "Ge 63%, Se 32%", "motion": "stretches Ge–Se"}]}, "structure": {"cell": {"a": 5.485, "c": 11.12}, "sites": [["Zn", "2a", 0, 0, 0], ["Zn", "2c", 0, 0.5, 0.25], ["Ge", "2b", 0, 0, 0.5], ["Se", "8g", 0.2257, 0.2586, 0.631]], "relaxed_in": "r²SCAN", "starting_structure": "a calculated one from the Alexandria database"}, "ground_state": {"method": "r²SCAN", "program": "dft", "energy_above_hull_meV_per_atom": 16, "magnetic_order": "none"}, "notes_on_the_results": {"notes": ["The second strongest line, at 182 cm⁻¹, is 96% as strong as the strongest, so a small error could make them change places.", "The Born charges, as means over directions and each element's atoms, are 2.09 for Zn, 2.72 for Ge and −1.73 for Se. A line's dipole needn't follow from the mean Born charges, since their principal values run from 1.64 to 2.47 for Zn and from −2.35 to −0.93 for Se.", "The remaining notes are on the crystal's structure and ground state.", "Another structure of this formula, one from the Materials Project in space group I-42m, lies 6 meV per atom below the crystal."]}, "run_times": {"this_property": ["r²SCAN DFPT Γ-point phonons, permittivity and Born charges with their ground state (7 atoms, 128 k-points, further k-points of its own for the field's response): 44 s on 16 vCPUs (AMD EPYC)."]}}